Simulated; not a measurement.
{"formula": "La3AuGeSe7", "space_group": "P6_3", "property": "relaxed structure and formation energy", "method": {"name": "r²SCAN+rVV10", "program": "dft"}, "notes": ["A learned potential took the relaxation's first steps, and DFT finished it. No distortion of lower symmetry was looked for, except any that an order of spins or orbitals brings, so the crystal may be unstable against one.", "The values with spin–orbit coupling rest on a further run, with no atom moved. All the others leave it out.", "The hull is built from a list of measured and predicted phases of these elements, in the same method. Most of those were relaxed by a learned potential and then loosely by DFT, which in a few left the potential's cell as it was.", "In our tests the cohesive energies of 22 transition metals missed by 0.4 eV per atom on average, and a compound carries its elements' errors in proportion.", "A label such as Se1 counts that element's sites, in the structure's order.", "Our list of phases has no other structure of this formula, so none was compared.", "The gap in r²SCAN+rVV10 is typically 20 to 30% too narrow, by our tests."], "values": {"formation_energy_eV_per_atom": -1.621, "energy_above_hull_meV_per_atom": 0, "cohesive_energy_eV_per_atom": 4.91, "band_gap_eV": 1.59, "gap_is_direct": true, "least_direct_gap_eV": 1.59, "density_g_per_cm3": 6.62, "volume_Å3_per_atom": 25.88, "magnetic_order": "none", "formation_energy_with_spin_orbit_eV_per_atom": -1.62, "band_gap_with_spin_orbit_eV": 1.51, "least_direct_gap_with_spin_orbit_eV": 1.53, "dimensions_of_bonding": 3, "is_polar": true, "nearest_neighbours_Å": {"Ge–Se": 2.33, "Au–Se": 2.54, "La–Se": 3.04}, "neighbours": {"La": "8 Se at 3.04 to 3.28 Å and 1 Au at 3.38 Å", "Au": "3 Se at 2.54 Å, 2 Au at 3.08 Å and 3 La at 3.38 Å [AuSe₃ trigonal plane]", "Ge": "4 Se (1 at 2.33 and 3 at 2.38 Å) [GeSe₄ tetrahedron, angles 105 to 113°]", "Se1": "1 Ge at 2.33 Å and 3 La at 3.22 Å", "Se2": "1 Au at 2.54 Å and 4 La (2 at 3.04, 1 at 3.11 and 1 at 3.28 Å)", "Se3": "1 Ge at 2.38 Å and 3 La (1 at 3.04, 1 at 3.16 and 1 at 3.25 Å)"}, "shortest_distances_of_other_pairs_Å": {"La–Ge": 3.9}, "lowest_mixture_of_other_formulas": [{"formula": "La6Ge3Se14", "space_group": "P3", "share_of_atoms": 0.479, "formation_energy_eV_per_atom": -1.666, "structure_is_by_analogy": true}, {"formula": "LaSe2", "space_group": "P2_1/c", "share_of_atoms": 0.375, "formation_energy_eV_per_atom": -2.043, "structure_is_from": "the Materials Project"}, {"formula": "Au", "share_of_atoms": 0.083}, {"formula": "GeSe2", "space_group": "I-42d", "share_of_atoms": 0.062, "formation_energy_eV_per_atom": -0.301, "structure_is_from": "the Materials Project"}], "energy_above_that_mixture_meV_per_atom": -38}, "structure": {"cell": {"a": 10.788, "c": 6.163}, "sites": [["La", "6c", 0.1288, 0.3564, 0], ["Au", "2a", 0, 0, 0.0261], ["Ge", "2b", "1/3", "2/3", 0.4133], ["Se", "2b", "1/3", "2/3", 0.7911], ["Se", "6c", 0.0967, 0.2679, 0.5142], ["Se", "6c", 0.1025, 0.5812, 0.2606]], "relaxed_in": "r²SCAN+rVV10", "before_relaxation": {"source": "a guess, made by putting other elements into another crystal's structure, and relaxing or resizing it with learned potentials", "space_group": "P6_3", "cell": {"a": 10.831, "c": 6.217}, "sites": [["La", "6c", 0.1285, 0.3552, 0], ["Au", "2a", 0, 0, 0.0338], ["Ge", "2b", "1/3", "2/3", 0.4116], ["Se", "2b", "1/3", "2/3", 0.7862], ["Se", "6c", 0.0981, 0.2694, 0.519], ["Se", "6c", 0.104, 0.5821, 0.2579]]}}, "notes_on_the_results": {"notes": ["Through its 8 Se, La shares faces with 2 La, edges with 4 La, 1 Au and 1 Ge, and corners with 6 La, 2 Au and 2 Ge. Through its 3 Se, Au shares edges with 3 La, and corners with 6 La. Through its 4 Se, Ge shares edges with 3 La, and corners with 6 La.", "The formation energy is relative to double hcp La, fcc Au, diamond Ge and trigonal Se.", "The relaxed crystal is itself among the listed phases, one built by analogy with a form of La₃CuGeSe₇.", "No moments survive from a start with parallel spins.", "The band gap is direct, at a point near k = (0, 0, 0.33). Here k is in the reciprocal axes of the conventional cell."], "on_the_method": {"known_error": "On compounds with a large volume per atom in our tests, it missed measured formation enthalpies by 0.06 eV per atom and volumes by 1.7% on average. Its competing phases and elements may have used any of our builds. Put on one zero, their energies agreed within 0.13 meV per atom in nine of ten, but about one magnetic run in fifty ended in another state."}}, "run_times": {"relaxation_and_ground_state": ["The learned potential PET-MAD, first guess at the structure, which DFT may not use (24 atoms): 14 s on 4 vCPUs (AMD EPYC).", "r²SCAN+rVV10 single point, 2 runs (24 atoms): 18 s (96 k-points) and 23 s (36 k-points, spin-polarised) on 16 vCPUs (AMD EPYC).", "r²SCAN+rVV10 single point (24 atoms, 16 k-points): 29 s on 4 vCPUs (AMD EPYC).", "r²SCAN+rVV10 relaxation (24 atoms, 36 k-points, 5 steps): 27 s on 16 vCPUs (AMD EPYC).", "r²SCAN+rVV10 single point with band energies, 2 runs (24 atoms, 36 k-points): 22 s (bands at 38 k-points) and 34 s (bands at 27 k-points) on 16 vCPUs (AMD EPYC).", "r²SCAN+rVV10+SOC single point with band energies (24 atoms, 16 k-points, bands at 10 k-points): 54 s on 16 vCPUs (AMD EPYC).", "Together these used 50 vCPU-minutes."]}}